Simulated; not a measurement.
{"formula": "Sr0.75Ca0.25Ta2O6", "space_group": "Pnma", "property": "random alloy", "of": {"alloy": "Sr1-xCaxTa2O6", "x": 0.25}, "method": {"name": "r²SCAN on a special quasirandom cell of 108 atoms, at 0 K and without the entropy of mixing; the gap is HSE06's without spin–orbit coupling, self-consistent on one k-point, plus what a dense mesh adds in the end members, and with degenerate band edges averaged", "program": "The DFT code, and icet 4.0 for the arrangement"}, "notes": ["A point with no name holds a band edge of an end member, and in the alloy may lie on a valley's slope.", "The gap with spin–orbit coupling is HSE06's, less the 0.03 eV that the coupling takes from the end members' gaps in r²SCAN, in proportion.", "In our tests two codes' mixing energies differed by up to 1.3 meV per atom, which here would be 0.06 eV in the interaction parameter.", "The cell holds only 3 Ca atoms, so it is a rough stand-in for a random alloy, above all for the bowing.", "The distances are means over each shared site's 8 nearest atoms.", "The formation energy is relative to fcc Ca, fcc Sr (ferromagnetic in r²SCAN, unlike the real metal; the moments lower that metal by about 8 meV per Sr atom), bcc Ta and O₂ molecules.", "Coordinates of k are in the reciprocal axes of the conventional cell."], "caution": "Some of these results are doubtful; see the notes after them.", "structure": {"cell": {"a": 11.062, "b": 7.605, "c": 5.561}, "sites": [[{"Sr": 0.75, "Ca": 0.25}, "4c", 0.04, 0.25, 0.0393], ["Ta", "8d", 0.1422, 0.5046, 0.5358], ["O", "4c", 0.1458, 0.25, 0.4638], ["O", "4c", 0.3722, 0.25, 0.1443], ["O", "8d", 0.0241, 0.5352, 0.2793], ["O", "8d", 0.2133, 0.0522, 0.8612]], "relaxed_in": "r²SCAN", "starting_structure": "one between the relaxed SrTa2O6 and CaTa2O6, both begun in the structure of SrTa2O6, which is a measured one from the Crystallography Open Database"}, "values": {"band_gap_eV": 4.94, "band_gap_with_spin_orbit_eV": 4.91, "gap_type": null, "valence_top_at": "Γ", "conduction_bottom_at": "Γ", "gaps_to_the_conduction_edge_at_other_points_eV": {"near k = (0, 0.25, 0)": 5.2}, "bowing_at_this_x_eV": -0.01, "end_members_gaps_in_this_structure_eV": {"SrTa2O6": 4.86, "CaTa2O6": 5.15}, "mixing_energy_meV_per_atom": 3.1, "interaction_parameter_eV_per_shared_site": 0.15, "formation_energy_eV_per_atom": -3.291, "density_g_per_cm3": 7.58, "volume_Å3_per_atom": 12.99, "volume_above_vegards_law_percent": 0.1, "mean_nearest_neighbour_distances_Å": {"Sr–O": 2.59, "Ca–O": 2.52}}, "ground_state": {"method": "r²SCAN", "program": "dft", "energy_above_hull_meV_per_atom": 3}, "notes_on_the_results": {"notes": ["The direct and indirect gaps are too close to tell which is the smaller.", "The structure is the supercell's average, in SrTa2O6's symmetry, and the atoms lie up to 0.07 Å from its sites. A learned potential took the relaxation's first steps, and DFT finished it."], "on_the_method": {"known_error": "In our tests on 35 oxides of early transition metals to which it gave over 4 eV, HSE06's gap was always wider than the measured one, mostly an edge of absorption, by 1.0 eV on average."}}, "run_times": {"this_property": ["The learned potential PET-MAD, first guess at the structure, which DFT may not use, 2 runs (36 atoms): 10 to 13 s each on 4 vCPUs (AMD EPYC).", "r²SCAN single point, 2 runs (36 atoms): 14 s (24 k-points, spin-polarised) and 14 s (90 k-points) on 16 vCPUs (AMD EPYC).", "r²SCAN single point (36 atoms, 18 k-points): 17 s on 4 vCPUs (AMD EPYC).", "r²SCAN relaxation (36 atoms, 24 k-points, 6 steps): 14 s on 16 vCPUs (AMD EPYC).", "r²SCAN single point with band energies (36 atoms, 24 k-points, bands at 58 k-points): 22 s on 16 vCPUs (AMD EPYC).", "r²SCAN single point with band energies (36 atoms, 24 k-points, bands at 4 k-points): 21 s on 4 vCPUs (AMD EPYC).", "r²SCAN+SOC single point with band energies (36 atoms, 18 k-points, bands at 12 k-points): 21 s on 16 vCPUs (AMD EPYC).", "r²SCAN single point, 3 runs (36 atoms, 24 k-points): from 27 s to 38 s (spin-polarised) on 4 vCPUs (AMD EPYC), summing to 94 s.", "r²SCAN single point, 2 runs (36 atoms): 12 s (24 k-points, spin-polarised) and 13 s (96 k-points) on 16 vCPUs.", "r²SCAN relaxation, 3 runs: from 13 s (36 atoms, 18 k-points, 6 steps) to 72 s (108 atoms, 2×2×2 k-mesh, 5 steps) on 16 vCPUs (AMD EPYC), summing to 99 s.", "r²SCAN single point with band energies, 3 runs: from 13 s (36 atoms, 24 k-points, bands at 11 k-points) to 21 s (108 atoms, 1 k-point, bands at 2 k-points) on 16 vCPUs, summing to 55 s.", "r²SCAN single point with band energies, 2 runs (36 atoms, 3 k-points, bands at 2 k-points): 12 to 13 s each on 4 vCPUs (AMD EPYC).", "The learned potential PET-MAD, relaxations of the shaken end members, with the choice of their supercell (108 atoms): 70 s on 4 vCPUs (AMD EPYC).", "HSE06 single point with band energies, 4 runs (36 atoms, bands at 2 k-points): from 30 s (18 k-points) to 43 s (3 k-points) on 16 vCPUs, summing to 2.3 min.", "icet and the learned potential PET-MAD, search for a special quasirandom structure, and its relaxation to start DFT from (108 atoms): 63 s on 4 vCPUs (AMD EPYC).", "r²SCAN+SOC single point with band energies, 2 runs (36 atoms, 3 k-points, bands at 2 k-points): 10 to 13 s each on 16 vCPUs (AMD EPYC).", "HSE06 single point with unfolded bands (108 atoms, 1 k-point, bands at 2 k-points): 16 min on 16 vCPUs (AMD EPYC).", "Together these used 6.5 vCPU-hours.", "Of these, the runs added for a random alloy's supercell (methods run: a learned potential, r²SCAN, HSE06, r²SCAN+SOC) used 6.4 vCPU-hours.", "A calculation may also rest on runs that weren't added for it.", "Its runs, timed or not, include those on its pure end members."]}}